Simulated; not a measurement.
{"formula": "Sc4Sb2PS", "space_group": "P2/m", "property": "relaxed structure and formation energy", "method": {"name": "r²SCAN", "program": "dft", "known_error": "On compounds other than oxides and halides in our tests, it missed measured formation enthalpies by 0.06 eV per atom and volumes by 1.6% on average. Its competing phases and elements may have used any of our builds. Put on one zero, their energies agreed within 0.13 meV per atom in nine of ten, but about one magnetic run in fifty ended in another state."}, "notes": ["A learned potential took the relaxation's first steps, and DFT finished it. No distortion of lower symmetry was looked for, except any that an order of spins or orbitals brings, so the crystal may be unstable against one.", "The values with spin–orbit coupling rest on a further run, with no atom moved. All the others leave it out.", "The hull is built from a list of measured and predicted phases of these elements, in the same method. Most of those were relaxed by a learned potential and then loosely by DFT, which in a few left the potential's cell as it was.", "In our tests the cohesive energies of 22 transition metals missed by 0.4 eV per atom on average, and a compound carries its elements' errors in proportion.", "The states at the Fermi level are averaged over about 0.1 eV.", "A label such as Sc1 counts that element's sites, in the structure's order.", "Our list of phases has no other structure of this formula, so none was compared."], "structure": {"cell": {"a": 6.77, "b": 3.911, "c": 6.912, "beta": 109.03}, "sites": [["Sc", "2m", 0.2374, 0, 0.722], ["Sc", "2n", 0.2544, 0.5, 0.2757], ["Sb", "1a", 0, 0, 0], ["Sb", "1e", 0.5, 0.5, 0], ["P", "1f", 0, 0.5, 0.5], ["S", "1g", 0.5, 0, 0.5]], "relaxed_in": "r²SCAN", "before_relaxation": {"source": "a calculated one from the Alexandria database", "space_group": "P2/m", "cell": {"a": 6.753, "b": 3.901, "c": 6.944, "beta": 108.83}, "sites": [["Sc", "2m", 0.2367, 0, 0.7192], ["Sc", "2n", 0.2559, 0.5, 0.2787], ["Sb", "1a", 0, 0, 0], ["Sb", "1e", 0.5, 0.5, 0], ["P", "1f", 0, 0.5, 0.5], ["S", "1g", 0.5, 0, 0.5]]}}, "values": {"formation_energy_eV_per_atom": -1.483, "energy_above_hull_meV_per_atom": 60, "cohesive_energy_eV_per_atom": 4.93, "band_gap_eV": 0.0, "states_at_fermi_level_per_eV_per_atom": 0.31, "unenhanced_sommerfeld_coefficient_mJ_per_K2_per_mol_of_atoms": 0.74, "density_g_per_cm3": 4.67, "volume_Å3_per_atom": 21.62, "magnetic_order": "none", "formation_energy_with_spin_orbit_eV_per_atom": -1.484, "band_gap_with_spin_orbit_eV": 0.0, "states_at_fermi_level_with_spin_orbit_per_eV_per_atom": 0.32, "dimensions_of_bonding": 3, "is_polar": false, "nearest_neighbours_Å": {"Sc–P": 2.67, "Sc–S": 2.7, "Sc–Sb": 2.88}, "neighbours": {"Sc1": "2 P at 2.67 Å, 1 S at 2.70 Å, 3 Sb (1 at 2.88 and 2 at 2.91 Å) and 3 Sc (1 at 3.65 and 2 at 3.69 Å)", "Sc2": "1 P at 2.67 Å, 2 S at 2.70 Å, 3 Sb (2 at 2.88 and 1 at 2.91 Å) and 3 Sc (2 at 3.69 and 1 at 3.73 Å)", "Sb1": "6 Sc at 2.88 Å [octahedron, angles 84 to 96°]", "Sb2": "6 Sc at 2.91 Å [octahedron, angles 85 to 95°]", "P": "6 Sc at 2.67 Å [PSc₆ octahedron, angles 86 to 94°]", "S": "6 Sc at 2.70 Å [SSc₆ octahedron, angles 86 to 94°]"}, "shortest_distances_of_other_pairs_Å": {"Sb–Sb": 3.91}, "lowest_mixture_of_other_formulas": [{"formula": "ScSb", "space_group": "Fm-3m", "share_of_atoms": 0.5, "formation_energy_eV_per_atom": -1.121, "structure_is_from": "the Materials Project"}, {"formula": "Sc2PS", "space_group": "R-3m", "share_of_atoms": 0.5, "formation_energy_eV_per_atom": -1.966, "structure_is_by_analogy": true}], "energy_above_that_mixture_meV_per_atom": 60}, "notes_on_the_results": {"notes": ["Through its 2 P and 1 S, Sc1 shares edges with 3 Sc, and corners with 9 Sc (Sc–P/S–Sc 93 to 180°). Through its 1 P and 2 S, Sc2 shares edges with 3 Sc, and corners with 9 Sc (Sc–P/S–Sc 93 to 180°). That count leaves out Sb.", "The formation energy is relative to hcp Sc (ferromagnetic in r²SCAN, unlike the real metal; the moments lower that metal by about 40 meV per Sc atom), rhombohedral Sb, black P (measured enthalpies usually start from red P or else from white P, which lies higher) and orthorhombic S₈.", "No lower state came from starting with parallel spins."]}, "run_times": {"relaxation_and_ground_state": ["The learned potential PET-MAD, first guess at the structure, which DFT may not use (8 atoms): 14 s on 4 vCPUs (AMD EPYC).", "r²SCAN single point, 4 runs (8 atoms): from 14 s (200 k-points, light settings) to 28 s (200 k-points, spin-polarised, light settings) on 4 vCPUs (Intel Xeon), summing to 80 s.", "r²SCAN single point (8 atoms, 490 k-points): 11 s on 16 vCPUs (Intel Xeon).", "r²SCAN relaxation, 2 runs (8 atoms): 5 s (240 k-points, 5 steps) and 10 s (490 k-points, 4 steps) on 16 vCPUs (AMD EPYC).", "r²SCAN single point with band energies (8 atoms, 250 k-points, bands at 366 k-points): 6 s on 16 vCPUs (AMD EPYC).", "r²SCAN single point with density of states (8 atoms, 120 k-points, 960-point k-mesh for the density of states): 6 s on 16 vCPUs (AMD EPYC).", "r²SCAN+SOC single point with density of states (8 atoms, 120 k-points, 960-point k-mesh for the density of states): 58 s on 16 vCPUs (Intel Xeon).", "Together these used 32 vCPU-minutes."]}}